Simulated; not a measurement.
{"formula": "PbZrO3", "space_group": "Cm", "property": "infrared spectrum", "method": {"name": "r²SCAN, from the harmonic vibrations at Γ and the Born charges", "program": "dft", "known_error": "In our tests of r²SCAN on 200 measured infrared and Raman lines of 41 crystals, half of the frequencies were within 1.6% and nine in ten within 7%, soft ones worst, but no intensity was compared with a measurement."}, "notes": ["By symmetry, the optical modes are 15A′ + 12A″, seen in both Raman and infrared spectra.", "Only a few kinds of bond are examined in naming a mode's motion, so it may also stretch others.", "The lines are at their harmonic, transverse frequencies. Stability away from Γ wasn't calculated. Intensities are areas, averaged over directions and for a mole of the formula as it's written. A relative one has the largest as 100. Brackets give the direction of the field that is absorbed. Only the main shares of the kinetic energy are given.", "r²SCAN can greatly overstate the polar distortion of a salt of Pb or Bi, and the frequencies and the static permittivity may then be well off.", "The values leave out spin–orbit coupling.", "The remaining notes are on the crystal's structure and ground state.", "The gap in r²SCAN is typically 20 to 30% too narrow, by our tests.", "With spin–orbit coupling a gap in r²SCAN is usually too narrow, so it needn't be nearer the real one than the gap without."], "caution": "Some of these results are doubtful; see the notes after them.", "structure": {"cell": {"a": 8.392, "b": 8.266, "c": 4.203, "beta": 90.61}, "sites": [["Pb", "2a", 0, 0, 0], ["Pb", "2a", 0.4842, 0, 0.9489], ["Zr", "4b", 0.2134, 0.2504, 0.521], ["O", "2a", 0.1611, 0, 0.5524], ["O", "2a", 0.713, 0, 0.5792], ["O", "4b", 0.1873, 0.233, 0.0392], ["O", "4b", 0.4516, 0.2192, 0.5635]], "relaxed_in": "r²SCAN", "starting_structure": "a calculated one from the Alexandria database"}, "values": {"infrared_active_lines": 27, "strongest_line_cm-1": 215, "its_intensity_km_per_mol": 1046, "total_intensity_km_per_mol": 6893, "highest_polar_longitudinal_frequency_cm-1": 760, "lines": [{"frequency_cm-1": 6, "symmetry": "A″ (∥ b)", "relative_intensity": 31, "raman_active": true, "kinetic_energy": "Pb 59%, O 30%"}, {"frequency_cm-1": 45, "symmetry": "A′ (⊥ b)", "relative_intensity": 0, "raman_active": true, "kinetic_energy": "Pb 95%"}, {"frequency_cm-1": 57, "symmetry": "A″ (∥ b)", "relative_intensity": 19, "raman_active": true, "kinetic_energy": "Pb 68%, O 21%"}, {"frequency_cm-1": 66, "symmetry": "A′ (⊥ b)", "relative_intensity": 10, "raman_active": true, "kinetic_energy": "Pb 82%"}, {"frequency_cm-1": 98, "symmetry": "A′ (⊥ b)", "relative_intensity": 22, "raman_active": true, "kinetic_energy": "Pb 49%, O 32%, Zr 18%"}, {"frequency_cm-1": 112, "symmetry": "A′ (⊥ b)", "relative_intensity": 12, "raman_active": true, "kinetic_energy": "O 54%, Pb 26%, Zr 20%"}, {"frequency_cm-1": 144, "symmetry": "A″ (∥ b)", "relative_intensity": 0, "raman_active": true, "kinetic_energy": "Zr 96%"}, {"frequency_cm-1": 164, "symmetry": "A′ (⊥ b)", "relative_intensity": 0, "raman_active": true, "kinetic_energy": "O 49%, Zr 32%, Pb 19%"}, {"frequency_cm-1": 176, "symmetry": "A′ (⊥ b)", "relative_intensity": 0, "raman_active": true, "kinetic_energy": "O 88%"}, {"frequency_cm-1": 192, "symmetry": "A″ (∥ b)", "relative_intensity": 34, "raman_active": true, "kinetic_energy": "O 48%, Zr 47%"}, {"frequency_cm-1": 215, "symmetry": "A′ (⊥ b)", "relative_intensity": 100, "raman_active": true, "kinetic_energy": "O 57%, Zr 41%"}, {"frequency_cm-1": 224, "symmetry": "A″ (∥ b)", "relative_intensity": 64, "raman_active": true, "kinetic_energy": "O 58%, Zr 39%"}, {"frequency_cm-1": 227, "symmetry": "A″ (∥ b)", "relative_intensity": 1, "raman_active": true, "kinetic_energy": "O 94%"}, {"frequency_cm-1": 234, "symmetry": "A′ (⊥ b)", "relative_intensity": 23, "raman_active": true, "kinetic_energy": "O 82%, Zr 17%"}, {"frequency_cm-1": 256, "symmetry": "A′ (⊥ b)", "relative_intensity": 96, "raman_active": true, "kinetic_energy": "O 79%, Zr 20%"}, {"frequency_cm-1": 268, "symmetry": "A′ (⊥ b)", "relative_intensity": 2, "raman_active": true, "kinetic_energy": "O 88%"}, {"frequency_cm-1": 280, "symmetry": "A″ (∥ b)", "relative_intensity": 0, "raman_active": true, "kinetic_energy": "O 91%"}, {"frequency_cm-1": 308, "symmetry": "A″ (∥ b)", "relative_intensity": 7, "raman_active": true, "kinetic_energy": "O 53%, Zr 42%"}, {"frequency_cm-1": 315, "symmetry": "A′ (⊥ b)", "relative_intensity": 24, "raman_active": true, "kinetic_energy": "O 81%, Zr 18%"}, {"frequency_cm-1": 330, "symmetry": "A′ (⊥ b)", "relative_intensity": 11, "raman_active": true, "kinetic_energy": "O 52%, Zr 44%"}, {"frequency_cm-1": 418, "symmetry": "A′ (⊥ b)", "relative_intensity": 0, "raman_active": true, "kinetic_energy": "O 99%"}, {"frequency_cm-1": 487, "symmetry": "A″ (∥ b)", "relative_intensity": 4, "raman_active": true, "kinetic_energy": "O 96%", "motion": "stretches Zr–O"}, {"frequency_cm-1": 494, "symmetry": "A′ (⊥ b)", "relative_intensity": 80, "raman_active": true, "kinetic_energy": "O 97%", "motion": "stretches Zr–O"}, {"frequency_cm-1": 510, "symmetry": "A″ (∥ b)", "relative_intensity": 60, "raman_active": true, "kinetic_energy": "O 97%", "motion": "stretches Zr–O"}, {"frequency_cm-1": 534, "symmetry": "A′ (⊥ b)", "relative_intensity": 50, "raman_active": true, "kinetic_energy": "O 98%", "motion": "stretches Zr–O"}, {"frequency_cm-1": 554, "symmetry": "A″ (∥ b)", "relative_intensity": 6, "raman_active": true, "kinetic_energy": "O 95%", "motion": "stretches Zr–O"}, {"frequency_cm-1": 758, "symmetry": "A″ (∥ b)", "relative_intensity": 0, "raman_active": true, "kinetic_energy": "O 99%", "motion": "stretches Zr–O"}]}, "ground_state": {"method": "r²SCAN", "program": "dft", "energy_above_hull_meV_per_atom": 38, "magnetic_order": "none"}, "notes_on_the_results": {"notes": ["The second strongest line, at 256 cm⁻¹, is 96% as strong as the strongest, so a small error could make them change places.", "The Born charges, as means over directions and each element's atoms, are 3.37 for Pb, 5.73 for Zr and −3.03 for O. A line's dipole needn't follow from the mean Born charges, since their principal values run from −4.78 to −1.93 for O.", "The polar mode at 6 cm⁻¹ is so soft that a small error in the forces would move it far.", "The lowest vibration at Γ, at 6 cm⁻¹, is too near zero to tell whether the crystal would distort.", "The stiffness against its softest strain is too small, or too uncertain, to tell whether the structure is mechanically stable."]}, "run_times": {"this_property": ["r²SCAN DFPT Γ-point phonons, permittivity and Born charges with their ground state (10 atoms, 64 k-points, further k-points of its own for the field's response): 23 s on 16 vCPUs (AMD EPYC).", "r²SCAN DFPT Γ-point phonons with their ground state (10 atoms, 216 k-points): 40 s on 16 vCPUs (AMD EPYC).", "Together these used 17 vCPU-minutes."]}}